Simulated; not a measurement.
{"material": "amorphous SiO₂/largely crystalline HfO₂ with an oxide layer of 75% Ta and 25% P", "family": "dipole layers between amorphous silica and largely crystalline hafnia", "design": {"dopant": "Ta", "codopant": "P", "share": 25}, "added_cations_1e14_per_cm2": {"P": 1.81, "Ta": 5.44}, "method": "Learned potentials made this structure. NEP89 quenched the two films, and PET-MAD relaxed them, and then, with every mass set to 25 u, melted the middle of the stack at 5000 K, held it at 3200 K for 4.5 ps, cooled it to 1400 K in 9 ps and then to 100 K, and relaxed it. r²SCAN in our DFT code at 500 eV (PAW, Γ point, dipole correction) then relaxed it for up to 12 steps, towards 0.12 eV/Å. Atoms tagged 0 stayed where the potentials put them, and those tagged 2 moved as one body. The undoped stacks' and crystalline oxides' values were calculated beforehand in our DFT code, with the same PAW files. A threshold shift is the vacuum step of a blank, which is the same stack with a layer of HfO₂, less this stack's. In trials with P alone, no chain of bonds joined the silica to the hafnia in 3 of 16 cells. The shift of such a cell is that of two separate faces with the oxide between them, and not of a bonded gate stack.", "check_against_measurements": {"summary": "This method missed its check against measured shifts twice. At first, against the stack with no layer, only three of La, Al, Y, Mg and Sc had the right sign, where four were asked. The blank was brought in after that, and Ti, Ta, Sr and three lanthanides were tried, the last with Y standing in for them in the melt. Differences between layers were then 0.32 V off (root mean square), where 0.25 was allowed and predicting no change gives 0.44. Against the blank, ten of the 11 shifts were too negative, and two of the three measured as positive weren't reproduced. The most negative shift was about twice the largest reported for it, and for the four new elements with negative measured shifts, differences were no better than predicting none. So the check supports a large change's direction, and not its size. Most measured doses are unknown, and two values are inferred from abstracts. The other elements, and the gap, thickness and energy, are unchecked.", "properties": {"threshold shift": {"bar": "missed, with differences between layers 0.32 V off, where 0.25 was allowed and predicting no change gives 0.44, and two of three measured positive shifts not reproduced", "least_change_taken_as_resolved": "0.75 V"}}}, "limits": "There is no silicon channel, gate metal or fixed charge, and the layer was put at the interface by hand. The potentials have no explicit long-range electrostatics. PET-MAD's energies favour large dipoles more than r²SCAN's do, so it probably exaggerates differences between layers. The slab's free faces can set its gap. The melt's height is fixed by an assumed volume for each oxide, which the added thickness mostly repeats.", "zero_of_the_shifts": "The blank only adds HfO₂ to HfO₂, which should shift nothing, yet its vacuum step lies 0.26 ± 0.05 V from that of the stack with no layer, for an unknown cause. So the zero of these shifts is unsure by about that much, and those from the blank were mostly more negative than the measured ones. This layer's mean shift is negative from the blank and positive from the stack with no layer, so the calculation doesn't show which way it moves a threshold.", "cells": 125, "threshold_shift_V": {"mean": -0.209, "standard_error": 0.077}, "added_thickness_angstrom": {"mean": 3.463, "standard_error": 0.024}, "slab_gap_r2SCAN_plus_HSE06_opening_eV": {"mean": 4.702, "standard_error": 0.043}, "energy_per_cation_from_crystalline_oxide_eV": {"mean": -0.118, "standard_error": 0.031}, "single_cells_shifts_V": [-0.63, -0.02, -1.98, -1.53, -0.66, -2.23, 0.16, -0.94, -0.85, -0.45, -0.14, -0.17, -1.7, -0.34, -0.27, 0.16, -0.88, 0.56, 0.13, -1.03, 0.37, 0.2, -0.02, 0.36, 1.33, -0.36, 1.24, -0.25, 0.35, 0.9, -2.91, -0.19, 0.6, 0.66, 1.01, -0.12, -0.7, -0.78, -1.34, 0.05, 0.51, -1.29, -1.32, -0.33, -0.23, 0.9, 1.74, 0.83, -0.02, -0.31, -0.58, -0.63, 2.04, 0.58, 0.56, -0.84, -0.18, 0.22, -0.68, 0.2, 1.1, -0.51, -1.53, -0.33, -0.09, 0.33, 0.12, -0.67, 0.24, 1.13, -0.0, -1.04, -1.13, -0.24, 0.71, 0.04, -1.01, -0.73, -1.91, -0.48, 0.28, -1.56, 1.66, -0.62, 0.25, -1.02, -1.49, -0.5, 0.21, -1.2, 0.48, -0.92, 0.24, -0.31, 0.16, 0.32, -0.5, -1.01, -0.36, 0.56, 1.2, 0.29, -0.66, 0.08, -0.3, 0.44, 0.46, -0.67, -1.27, 0.47, 0.07, 0.8, -0.96, -0.8, 0.6, -0.18, 0.04, -1.48, 0.01, 1.76, -0.29, -1.09, -1.15, -0.14, -0.84], "report": "Means over 125 cells, each ± its standard error. Learned potentials melted, quenched and relaxed them, and r²SCAN relaxed their middles further.\nLeft out: 3 because the gap was under 0.2 eV.\nThreshold shift from the blank: −0.21 ± 0.08 V. Single cells scatter by 0.86 V, with quartiles of −0.78, −0.18 and +0.32 V.\nThat is a dipole of −0.08 ± 0.03 D for each added cation, counted positive where the hafnia's side is positive.\nFrom the stack with no layer, the shift would be +0.04 ± 0.08 V. The check against measurements didn't settle which zero is better. Of its oxygens, 15% also bind Si and 45% Hf. Its depths have a standard deviation of 1.5 Å.\nTa: effective coordination number 4.9, with Ta–O bonds of 1.93 Å. Of its oxygens, 20% also bind Si and 53% Hf. Its depths have a standard deviation of 1.8 Å.\nAgainst the stack with no layer, Si–O–Si bridges change by +0.4 ± 0.2 a cell, and oxygens on just one Si by −0.7 ± 0.3. Against the blank, whose HfO₂ itself opens about two bridges, they change by +2.4 ± 0.2 and −4.8 ± 0.3.\nThickness added to the stack with no layer: +3.46 ± 0.02 Å. The melt was held 3.34 Å taller, by an assumed 46.0 Å³ for each added cation with its oxygen, so this thickness mostly repeats an input.\nGap of the whole slab: 4.70 ± 0.04 eV, against 5.10 in the blank. It is r²SCAN's mean of 3.62 eV, plus the 1.08 eV that HSE06 adds in 4 of the cells.\nIn r²SCAN the highest filled state lies 95% on O, with 34% in the two unmelted outer layers. In r²SCAN the lowest empty state lies 51% on Ta, 36% on O, 12% on Hf, with 9% in the two unmelted outer layers. A state's shares are as our DFT code divides it among the atoms, and another division would give other shares.\nEnergy to take in a cation from P₂O₅ (space group 62, relaxed in r²SCAN in VASP) and Ta₂O₅ (space group 15, relaxed in r²SCAN in VASP): −0.12 ± 0.03 eV. It includes what the fast quench leaves in the glass.\nIn trials with P alone, no chain of bonds joined the silica to the hafnia in 3 of 16 cells. The shift of such a cell is that of two separate faces with the oxide between them, and not of a bonded gate stack.\nr²SCAN's root mean square force on the melted atoms was 0.19 eV/Å before it relaxed them. The largest force left in a cell has a median of 0.10 eV/Å, and is at most 1.65.", "run_times": ["melt and quench of 2 cells with the learned potential PET-MAD, 64 runs (172 atoms): 3,131 to 8,071 s each on 4 vCPUs (AMD EPYC).", "r²SCAN relaxation in our DFT code, 128 runs (172 atoms): 114 to 1,486 s each on 16 vCPUs (AMD EPYC, Intel Xeon).", "HSE06 single point in our DFT code, 4 runs (172 atoms): 612 to 1,026 s each on 16 vCPUs (AMD EPYC, Intel Xeon)."]}